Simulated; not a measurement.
{"formula": "SrTi2O5", "space_group": "Cmcm", "property": "surface energy and band edges", "of": {"face": "(0 1 0)", "termination": "2 O, with Sr at 0.32 Å beneath it as cut"}, "method": {"name": "r²SCAN on a slab, with HSE06 for the band edges that are marked so", "program": "dft", "known_error": "In our tests on ten faces, ionisation energies were on average 0.4 eV off in HSE06 and 0.8 in r²SCAN, and up to 1.1 and 1.7 too low (MgO), and seven faces' affinities 0.3 and 0.4 eV off on average, and up to 0.9 and 1.2; the surface energy is untested."}, "notes": ["The cut breaks 10.3 Ti–O (1.89 Å) bonds per nm², for the two new faces together.", "The slab is bare and stoichiometric. A learned potential (PET-OMat) chose its cut and starting positions, from which r²SCAN relaxed it, with its middle held. A reconstruction may have been missed.", "The remaining notes are on the crystal's structure and ground state.", "The gap in r²SCAN is typically 20 to 30% too narrow, by our tests."], "caution": "The crystal's structure or ground state is in some doubt; see the notes after the results.", "structure": {"cell": {"a": 3.873, "b": 10.052, "c": 10.027}, "sites": [["Sr", "4c", 0, 0.0734, 0.25], ["Ti", "8f", 0, 0.3614, 0.059], ["O", "4c", 0, 0.3181, 0.25], ["O", "8f", 0, 0.1734, 0.5327], ["O", "8f", 0, 0.4581, 0.6104]], "relaxed_in": "r²SCAN", "starting_structure": "a calculated one from the Alexandria database", "slab": {"atoms": 64, "thickness_A": 20.1, "surface_cell": {"a": 3.87, "b": 10.03, "gamma": 90.0}}}, "values": {"surface_energy_J_per_m2": 0.68, "ionisation_energy_eV": 6.05, "electron_affinity_eV": 3.29, "ionisation_energy_hse06_eV": 6.79, "electron_affinity_hse06_eV": 2.87, "gap_at_face_eV": 2.75, "tensile_surface_stress_averaged_over_directions_N_per_m": 3.9, "outer_atoms_move_out_from_slab_middle_A": {"O": 0.13}}, "ground_state": {"method": "r²SCAN", "program": "dft", "energy_above_hull_meV_per_atom": 65, "magnetic_order": "none"}, "notes_on_the_results": {"notes": ["The remaining notes are on the crystal's structure and ground state.", "Another structure of this formula, one built by analogy with a form of BaTi₂O₅, in space group C2, lies 53 meV per atom below the crystal."]}, "run_times": {"this_property": ["The learned potential PET-OMat, first guess at the structure, which DFT may not use (16 atoms): 11 s on 4 vCPUs (AMD EPYC).", "The learned potential PET-OMat, screening and relaxations of candidate slabs, 3 runs (at most 128 atoms): from 98 s (1 face) to 7.0 min (13 faces) on 16 vCPUs, summing to 11 min.", "r²SCAN relaxation in a fixed cell, 5 runs (cell with vacuum): from 23 s (48 atoms, 10 k-points, 6 steps) to 2.1 min (96 atoms, 9 k-points, 10 steps) on 16 vCPUs (AMD EPYC), summing to 4.8 min.", "r²SCAN single point, 3 runs: from 15 s (16 atoms, 52 k-points) to 51 s (48 atoms, 12 k-points, cell with vacuum) on 4 vCPUs (AMD EPYC), summing to 1.8 min.", "r²SCAN single point, 6 runs (cell with vacuum): from 23 s (64 atoms, 12 k-points) to 55 s (96 atoms, 12 k-points) on 16 vCPUs (AMD EPYC), summing to 3.3 min.", "r²SCAN single point, 3 runs: from 12 s (32 atoms, 36 k-points) to 72 s (64 atoms, 12 k-points, cell with vacuum) on 4 vCPUs, summing to 1.8 min.", "r²SCAN single point with band energies, 3 runs (cell with vacuum): from 39 s (64 atoms, 12 k-points, bands at 21 k-points) to 2.6 min (96 atoms, 12 k-points, bands at 29 k-points) on 16 vCPUs (AMD EPYC), summing to 4.8 min.", "r²SCAN single point with band energies, 2 runs (16 atoms, bands at 1 k-point): 10 s (81 k-points) and 10 s (48 k-points) on 4 vCPUs (AMD EPYC).", "HSE06 single point with band energies (16 atoms, 81 k-points, bands at 5 k-points): 18 s on 16 vCPUs (AMD EPYC).", "HSE06 single point, 3 runs (cell with vacuum): from 65 s (48 atoms, 8 k-points) to 2.7 min (96 atoms, 4 k-points) on 16 vCPUs (AMD EPYC), summing to 5.1 min.", "r²SCAN relaxation in a fixed cell (64 atoms, 9 k-points, cell with vacuum, 9 steps): 4.5 min on 4 vCPUs (Intel Xeon Platinum 8488C).", "Together these used 8.3 vCPU-hours.", "These runs were for 3 cuts of its faces together."]}}